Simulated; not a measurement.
{"material": "amorphous SiO₂/largely crystalline HfO₂ with an oxide layer of 50% Ge and 50% V, at 3.6×10¹⁴ cations/cm²", "family": "thinner and thicker dipole layers between amorphous silica and largely crystalline hafnia", "design": {"dopant": "V", "codopant": "Ge", "share": 50, "cations": 4}, "added_cations_1e14_per_cm2": {"Ge": 1.81, "V": 1.81}, "method": "Learned potentials made this structure. NEP89 quenched the two films, and PET-MAD relaxed them, and then, with every mass set to 25 u, melted the middle of the stack at 5000 K, held it at 3200 K for 4.5 ps, cooled it to 1400 K in 9 ps and then to 100 K, and relaxed it. r²SCAN at 500 eV (PAW, Γ point, dipole correction) then relaxed it for up to 12 steps, towards 0.12 eV/Å. Atoms tagged 0 stayed where the potentials put them, and those tagged 2 moved as one body. The undoped stacks' and crystalline oxides' values were calculated beforehand in the DFT code, with the same PAW files. A threshold shift is the vacuum step of a blank, which is the same stack with a layer of HfO₂, less this stack's. The blank's layer has as many cations as this one. What HSE06 adds to the blank is taken from a blank with eight. No cell was tested for whether bonds still join the silica to the hafnia.", "check_against_measurements": "At this dose the method failed its check. With La, Al and Y, mean shifts from the blank were 0.165 V off, where predicting no shift gives 0.166, though the three came out in the measured order. From the stack with no layer, which wasn't the check's zero, they were 0.05 V off. The measured values were interpolated or scaled from other doses, and the other elements and quantities are unchecked at this one. No measured shift was compared for Ge. No measured shift was compared for V.", "limits": "There is no silicon channel, gate metal or fixed charge, and the layer was put at the interface by hand. The potentials have no explicit long-range electrostatics. PET-MAD's energies favour large dipoles more than r²SCAN's do, so it probably exaggerates differences between layers. The slab's free faces can set its gap. The melt's height is fixed by an assumed volume for each oxide, which the added thickness mostly repeats.", "note": "This is one small glass. Its step scatters from glass to glass by 0.6 to 1.2 V, depending on the layer, so only the mean of many is a prediction. A state's shares are as the DFT code divides it among the atoms, and another division would give other shares.", "zero_of_the_shifts": "The blank only adds HfO₂ to HfO₂, which should shift nothing, yet its vacuum step lies 0.21 ± 0.05 V from that of the stack with no layer, for an unknown cause. So the zero of these shifts is unsure by about that much, and those from the blank were mostly more negative than the measured ones. This layer's mean shift is negative from the blank and positive from the stack with no layer, so the calculation doesn't show which way it moves a threshold.", "threshold_shift_of_all_cells_V": {"mean": -0.14, "standard_error": 0.072, "cells": 121, "mean_from_the_stack_with_no_layer": 0.063}, "r2SCAN": {"vacuum_step_hafnia_less_silica_eV": -0.324, "slab_gap_eV": 1.554, "highest_filled_state_shares": {"O": 0.94, "Si": 0.0, "Hf": 0.06, "Ge": 0.0, "V": 0.0}, "lowest_empty_state_shares": {"O": 0.26, "Si": 0.0, "Hf": 0.03, "Ge": 0.0, "V": 0.71}, "threshold_shift_V": -0.947, "largest_force_left_eV_per_angstrom": 0.075, "dopants": {"Ge": {"effective_coordination_number": 4.04, "oxygen_bond_angstrom": 1.752, "share_of_its_oxygens_on_Si": 0.57, "share_of_its_oxygens_on_Hf": 0.43}, "V": {"effective_coordination_number": 3.29, "oxygen_bond_angstrom": 1.696, "share_of_its_oxygens_on_Si": 0.14, "share_of_its_oxygens_on_Hf": 0.71}}, "Si_O_Si_bridges": 45, "oxygens_on_one_Si": 6, "O_O_bonds": 0}, "structure_from_the_learned_potentials": {"cell_angstrom": [10.5, 10.5, 28.0], "elements": "O O Si Si O O O O O Si O O O Si Si Si O O Si O Si O O Si O Si O Si O O O O O O O Si Si O Si O Si Si Si O O O Si Si O Si O O O O Si O O Si O O O O O O Si O O O O O Si O Hf O O O O Hf Hf Hf O O O O O Hf O Hf O Hf O O O O Hf Hf O O Hf O O O Hf Hf Hf O O O O Hf O O Hf O O Hf Hf O O O O O O O O Hf O Hf O O O O Hf O O O Hf Hf O Hf O O Hf O Ge O V O O Ge O O V O O O O", "tags": "0101110001010011111010110011101101100000001000010100000110111011010100112212122211112121211122221212111212221122211211221221111211121221222112121111111111111", "positions_angstrom": [[4.548, 9.423, 6.243], [9.848, 3.51, 9.3], [1.286, 8.733, 8.852], [0.57, 2.517, 9.7], [1.484, 0.322, 15.239], [3.71, 0.143, 10.408], [8.358, 1.677, 8.413], [8.595, 7.397, 7.707], [8.01, 4.345, 7.518], [4.626, 5.976, 10.189], [7.079, 8.586, 5.754], [0.185, 1.473, 10.873], [4.397, 6.359, 8.63], [4.321, 5.8, 7.134], [6.321, 7.28, 12.37], [3.322, 9.966, 11.839], [8.91, 8.614, 10.036], [9.074, 4.547, 12.254], [9.643, 5.779, 11.408], [0.946, 1.65, 8.395], [9.356, 7.33, 9.116], [2.76, 8.645, 8.165], [5.936, 1.251, 9.635], [5.31, 3.648, 11.676], [8.089, 6.135, 5.527], [7.242, 4.876, 6.174], [7.363, 8.523, 12.208], [4.343, 1.548, 9.743], [3.124, 8.362, 12.089], [6.336, 0.711, 5.271], [5.388, 7.155, 11.04], [3.193, 5.611, 10.834], [6.229, 2.314, 7.311], [6.977, 5.89, 12.803], [1.915, 3.964, 12.633], [0.662, 1.818, 6.785], [0.393, 9.435, 6.178], [3.767, 2.085, 8.245], [6.037, 2.273, 5.713], [2.039, 2.406, 6.209], [8.977, 3.139, 7.982], [6.831, 1.205, 8.311], [0.562, 0.013, 11.407], [0.237, 0.528, 5.878], [6.647, 10.227, 7.69], [4.456, 2.57, 5.572], [3.451, 2.866, 6.828], [8.901, 8.562, 11.668], [1.895, 8.942, 5.736], [1.946, 4.643, 11.176], [9.952, 2.892, 6.7], [6.951, 3.549, 5.202], [3.434, 4.455, 7.11], [9.718, 8.455, 5.584], [8.378, 7.651, 6.119], [4.297, 2.542, 11.032], [1.832, 3.431, 10.094], [3.227, 8.516, 6.591], [9.797, 9.834, 12.139], [0.671, 5.572, 11.064], [1.894, 0.135, 12.412], [3.613, 6.975, 6.263], [6.792, 3.274, 12.193], [5.547, 4.67, 10.414], [6.135, 9.835, 6.193], [8.873, 6.045, 9.984], [0.512, 7.299, 9.029], [9.576, 7.2, 12.216], [0.296, 9.447, 7.791], [5.799, 5.492, 6.568], [7.658, 4.388, 13.038], [1.224, 9.554, 10.253], [1.475, 0.216, 21.269], [5.31, 8.97, 20.79], [9.387, 7.218, 18.553], [0.106, 0.219, 22.742], [1.426, 7.4, 19.163], [9.312, 1.965, 22.369], [1.474, 7.216, 21.268], [9.312, 8.964, 22.372], [3.464, 1.736, 17.942], [9.055, 2.021, 16.66], [2.75, 6.106, 13.84], [10.004, 1.767, 14.086], [5.355, 7.219, 22.748], [5.401, 9.588, 15.013], [8.166, 0.215, 22.797], [5.634, 5.493, 18.587], [2.587, 1.966, 20.985], [10.323, 5.435, 18.448], [1.192, 0.267, 19.084], [6.217, 0.228, 18.964], [0.107, 7.218, 22.742], [8.166, 3.716, 22.796], [4.059, 8.964, 22.373], [6.723, 7.216, 21.274], [1.683, 5.577, 17.359], [0.059, 5.471, 20.784], [2.266, 0.222, 17.329], [7.835, 1.966, 20.985], [6.225, 9.16, 16.81], [6.496, 3.712, 19.259], [8.078, 3.961, 16.534], [1.474, 3.716, 21.268], [5.372, 8.803, 18.632], [8.166, 7.215, 22.798], [5.355, 0.218, 22.746], [7.835, 5.467, 20.984], [1.065, 8.952, 17.116], [5.325, 2.191, 18.646], [7.837, 8.965, 20.986], [5.355, 3.718, 22.748], [4.059, 5.465, 22.374], [3.032, 4.01, 15.543], [1.193, 3.607, 19.069], [4.06, 1.964, 22.374], [7.6, 0.415, 16.878], [6.54, 7.266, 19.204], [0.06, 8.97, 20.785], [5.309, 5.47, 20.79], [4.167, 4.068, 18.34], [0.106, 3.717, 22.74], [2.914, 3.716, 22.796], [7.806, 4.004, 14.565], [3.988, 0.451, 15.652], [10.19, 2.028, 18.652], [6.661, 5.218, 16.992], [6.724, 0.215, 21.274], [3.516, 9.328, 18.045], [9.626, 5.123, 16.635], [6.821, 0.308, 14.971], [2.914, 0.215, 22.796], [2.451, 7.448, 17.454], [0.059, 1.97, 20.783], [2.588, 8.966, 20.982], [9.09, 0.116, 18.451], [9.311, 5.466, 22.37], [6.723, 3.716, 21.274], [5.308, 1.971, 20.79], [2.485, 3.633, 17.411], [4.307, 6.968, 18.001], [2.914, 7.215, 22.795], [10.289, 8.922, 18.709], [2.587, 5.466, 20.983], [3.512, 7.6, 13.674], [3.026, 2.205, 13.892], [2.917, 0.681, 14.288], [6.577, 2.133, 17.098], [9.138, 3.704, 18.666], [3.095, 4.345, 13.862], [4.242, 10.375, 13.15], [5.361, 7.81, 13.634], [10.236, 1.118, 15.507], [9.291, 10.229, 15.712], [1.002, 1.982, 17.005], [4.63, 4.287, 13.006], [3.377, 8.403, 15.211]]}, "structure_after_r2SCAN": {"cell_angstrom": [10.5, 10.5, 28.0], "elements": "O O Si Si O O O O O Si O O O Si Si Si O O Si O Si O O Si O Si O Si O O O O O O O Si Si O Si O Si Si Si O O O Si Si O Si O O O O Si O O Si O O O O O O Si O O O O O Si O Hf O O O O Hf Hf Hf O O O O O Hf O Hf O Hf O O O O Hf Hf O O Hf O O O Hf Hf Hf O O O O Hf O O Hf O O Hf Hf O O O O O O O O Hf O Hf O O O O Hf O O O Hf Hf O Hf O O Hf O Ge O V O O Ge O O V O O O O", "tags": "0101110001010011111010110011101101100000001000010100000110111011010100112212122211112121211122221212111212221122211211221221111211121221222112121111111111111", "positions_angstrom": [[4.548, 9.423, 6.243], [9.851, 3.53, 9.284], [1.286, 8.733, 8.852], [0.58, 2.55, 9.682], [1.466, 0.883, 15.008], [3.682, 0.214, 10.32], [8.358, 1.677, 8.413], [8.595, 7.397, 7.707], [8.01, 4.345, 7.518], [4.642, 6.013, 10.178], [7.079, 8.586, 5.754], [0.184, 1.516, 10.852], [4.397, 6.359, 8.63], [4.321, 5.8, 7.134], [6.322, 7.369, 12.326], [3.33, 10.045, 11.752], [8.934, 8.665, 10.01], [9.093, 4.61, 12.244], [9.645, 5.831, 11.389], [0.946, 1.65, 8.395], [9.354, 7.357, 9.117], [2.76, 8.645, 8.165], [5.951, 1.273, 9.638], [5.35, 3.726, 11.622], [8.089, 6.135, 5.527], [7.242, 4.876, 6.174], [7.38, 8.601, 12.162], [4.362, 1.602, 9.73], [3.134, 8.456, 11.992], [6.336, 0.711, 5.271], [5.386, 7.214, 11.001], [3.188, 5.663, 10.775], [6.229, 2.314, 7.311], [7.003, 5.991, 12.722], [1.892, 4.084, 12.572], [0.662, 1.818, 6.785], [0.393, 9.435, 6.178], [3.767, 2.085, 8.245], [6.037, 2.273, 5.713], [2.039, 2.406, 6.209], [8.977, 3.139, 7.982], [6.831, 1.205, 8.311], [0.571, 0.06, 11.377], [0.237, 0.528, 5.878], [6.647, 10.227, 7.69], [4.456, 2.57, 5.572], [3.451, 2.866, 6.828], [8.923, 8.619, 11.645], [1.895, 8.942, 5.736], [1.934, 4.706, 11.097], [9.952, 2.892, 6.7], [6.951, 3.549, 5.202], [3.434, 4.455, 7.11], [9.718, 8.455, 5.584], [8.378, 7.651, 6.119], [4.335, 2.605, 11.008], [1.849, 3.464, 10.046], [3.227, 8.516, 6.591], [9.818, 9.886, 12.126], [0.647, 5.603, 10.954], [1.918, 0.233, 12.349], [3.613, 6.975, 6.263], [6.812, 3.35, 12.173], [5.581, 4.712, 10.334], [6.135, 9.835, 6.193], [8.834, 6.094, 9.986], [0.512, 7.299, 9.029], [9.613, 7.261, 12.18], [0.296, 9.447, 7.791], [5.799, 5.492, 6.568], [7.662, 4.488, 13.005], [1.224, 9.582, 10.236], [1.41, 0.766, 21.0], [5.245, 9.52, 20.52], [9.312, 7.761, 18.29], [0.042, 0.77, 22.472], [1.331, 7.884, 18.874], [9.247, 2.515, 22.1], [1.41, 7.766, 20.998], [9.247, 9.514, 22.102], [3.433, 2.23, 17.694], [9.005, 2.537, 16.457], [2.752, 6.266, 13.715], [9.968, 2.304, 13.868], [5.29, 7.769, 22.479], [5.454, 9.882, 14.806], [8.102, 0.765, 22.528], [5.566, 6.04, 18.324], [2.522, 2.516, 20.716], [10.311, 6.012, 18.185], [1.13, 0.81, 18.838], [6.156, 0.763, 18.719], [0.043, 7.769, 22.473], [8.102, 4.266, 22.527], [3.995, 9.514, 22.104], [6.659, 7.766, 21.005], [1.666, 6.073, 17.053], [-0.005, 6.022, 20.515], [2.221, 0.731, 17.114], [7.77, 2.516, 20.716], [6.243, 9.619, 16.624], [6.486, 4.258, 18.951], [7.986, 4.487, 16.498], [1.41, 4.266, 20.999], [5.299, 9.334, 18.405], [8.102, 7.765, 22.529], [5.291, 0.768, 22.477], [7.771, 6.017, 20.716], [1.023, 9.483, 16.853], [5.278, 2.72, 18.392], [7.773, 9.515, 20.716], [5.291, 4.268, 22.479], [3.994, 6.015, 22.105], [3.056, 4.182, 15.377], [1.126, 4.148, 18.831], [3.995, 2.515, 22.106], [7.557, 0.918, 16.62], [6.473, 7.799, 18.944], [-0.004, 9.52, 20.516], [5.244, 6.021, 20.521], [4.117, 4.58, 18.139], [0.042, 4.267, 22.471], [2.85, 4.267, 22.527], [7.76, 4.199, 14.541], [3.982, 0.665, 15.476], [10.119, 2.537, 18.415], [6.539, 5.793, 16.685], [6.66, 0.765, 21.005], [3.434, 9.823, 17.847], [9.514, 5.697, 16.423], [6.77, 0.69, 14.712], [2.85, 0.766, 22.527], [2.416, 7.96, 17.146], [-0.005, 2.521, 20.514], [2.524, 9.516, 20.712], [9.028, 0.628, 18.212], [9.246, 6.016, 22.101], [6.658, 4.266, 21.005], [5.244, 2.521, 20.521], [2.438, 4.12, 17.234], [4.245, 7.496, 17.753], [2.849, 7.766, 22.526], [10.24, 9.436, 18.443], [2.522, 6.016, 20.714], [3.52, 7.756, 13.595], [3.291, 2.416, 13.637], [2.947, 0.945, 14.103], [6.513, 2.62, 16.837], [9.1, 4.248, 18.432], [3.133, 4.519, 13.714], [4.279, 10.499, 13.007], [5.36, 7.946, 13.564], [10.191, 1.674, 15.299], [9.272, 10.763, 15.479], [0.933, 2.488, 16.784], [4.664, 4.516, 12.86], [3.308, 8.625, 15.084]]}, "run_times": ["melt and quench of 2 cells with the learned potential PET-MAD, 64 runs (157 atoms): 1,964 to 4,456 s each on 4 vCPUs (AMD EPYC, Intel Xeon).", "r²SCAN relaxation, 128 runs (157 atoms): 90 to 927 s each on 16 vCPUs (AMD EPYC, Intel Xeon).", "HSE06 single point, 4 runs (157 atoms): 409 to 701 s each on 16 vCPUs (AMD EPYC)."]}